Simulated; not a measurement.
{"formula": "TaIrPd2", "space_group": "Amm2", "property": "electric field gradients and quadrupole couplings", "method": {"name": "r²SCAN", "program": "our DFT code", "known_error": "These runs use's own PAW data, which differ from the ground state's."}, "notes": ["The gradients are for atoms at rest. Vzz is the tensor's principal value of largest size. A coupling is the size of eQVzz/h, for the isotope's tabulated quadrupole moment Q (Stone, IAEA, INDC(NDS)-0833, 2021). A site's number counts its element's sites in the structure's order.", "Spin–orbit coupling is left out, which can move the gradients at and beside Ta and Ir. In our tests it moved some heavy elements' by next to nothing, and Bi's in Bi₂Se₃ by over half."], "structure": {"cell": {"a": 4.495, "b": 5.613, "c": 9.545}, "sites": [["Ta", "2a", 0, 0, 0], ["Ta", "2b", 0.5, 0, 0.3196], ["Pd", "2a", 0, 0, 0.4949], ["Pd", "2b", 0.5, 0, 0.825], ["Pd", "4d", 0, 0.2488, 0.7459], ["Ir", "4e", 0.5, 0.2463, 0.5742]], "relaxed_in": "r²SCAN", "starting_structure": "a guess, made by putting other elements into a structure that a learned potential had relaxed, and scaling its cell"}, "values": {"sites": {"Ta1": {"Vzz_1e21_V_per_m2": -21.4, "asymmetry": 0.71, "isotope": "181Ta", "quadrupole_coupling_size_MHz": 1644, "highest_NQR_line_MHz": 334}, "Ta2": {"Vzz_1e21_V_per_m2": -8.74, "asymmetry": 0.03, "isotope": "181Ta", "quadrupole_coupling_size_MHz": 670, "highest_NQR_line_MHz": 144}, "Pd1": {"Vzz_1e21_V_per_m2": -6.26, "asymmetry": 0.34, "isotope": "105Pd", "quadrupole_coupling_size_MHz": 99.8, "highest_NQR_line_MHz": 29.3}, "Pd2": {"Vzz_1e21_V_per_m2": 4.13, "asymmetry": 0.49, "isotope": "105Pd", "quadrupole_coupling_size_MHz": 65.8, "highest_NQR_line_MHz": 18.9}, "Pd3": {"Vzz_1e21_V_per_m2": -5.3, "asymmetry": 0.78, "isotope": "105Pd", "quadrupole_coupling_size_MHz": 84.6, "highest_NQR_line_MHz": 23.2}, "Ir": {"Vzz_1e21_V_per_m2": 15.9, "asymmetry": 0.18, "Vzz_axis": "at 17° to its shortest bond (to Ta)", "isotope": "191Ir", "quadrupole_coupling_size_MHz": 314, "highest_NQR_line_MHz": 158}}}, "ground_state": {"method": "r²SCAN", "program": "our DFT code", "energy_above_hull_meV_per_atom": 50, "magnetic_order": "none"}, "notes_on_the_results": {"notes": ["By Löwdin's projections in our DFT code, Ir's d orbitals hold 7.99 electrons, and dxy + dx²−y² − (dxz + dyz)/2 − dz² is +0.01, with z along the axis of Vzz. These counts move charge from anions to cations, so they compare only between sites with like neighbours, and to about 0.03 electron. A positive imbalance makes Vzz more positive, but uneven p orbitals, which aren't counted, often outweigh it.", "The gradient at Pd1, Pd2 and Pd3 is what is left of large parts that cancel. In our repeats of gradients over 0.3 × 10²¹ V/m² that passed our other checks, our DFT code's and VASP's sizes differed by over a quarter at 3 of 36 sites of Pd.", "The gradient at Ir is less sure than the known error says.", "At Ta1, Ta2, Pd1, Pd2 and Pd3, a coarser mesh of k-points may change the gradient by up to a quarter, or by 0.04 × 10²¹ V/m² where it is small."]}, "run_times": {"this_property": ["Our DFT code, r²SCAN single point with electric field gradients (8 atoms, 3,120 k-points): 2.4 min on 4 vCPUs (Intel Xeon).", "Our DFT code, r²SCAN single point with electric field gradients on a coarser k-mesh as a check (8 atoms, 1,536 k-points): 2.3 min on 4 vCPUs (Intel Xeon).", "Our DFT code, r²SCAN single point (8 atoms, 756 k-points): 60 s on 4 vCPUs (AMD EPYC).", "Together these used 23 vCPU-minutes."]}}